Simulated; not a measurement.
{"formula": "Rh2PdSi", "space_group": "P4/mmm", "property": "electric field gradients and quadrupole couplings", "method": {"name": "r²SCAN", "program": "our DFT code", "known_error": "In our tests on 74 crystals, 83 quadrupole couplings of various elements lay typically 10% from the measured ones, and within 25% four times in five, though small ones can be far off."}, "notes": ["The gradients are for atoms at rest. Vzz is the tensor's principal value of largest size. A coupling is the size of eQVzz/h, for the isotope's tabulated quadrupole moment Q (Stone, IAEA, INDC(NDS)-0833, 2021).", "The gradient at Pd is what is left of large parts that cancel. In our repeats of gradients over 0.3 × 10²¹ V/m² that passed our other checks, our DFT code's and VASP's sizes differed by over a quarter at 3 of 36 sites of Pd and 12 of 55 of Pt."], "caution": "Some of these results are doubtful; see the notes after them.", "values": {"sites": {"Rh": {"Vzz_1e21_V_per_m2": 0.59, "asymmetry": 0.0}, "Pd": {"Vzz_1e21_V_per_m2": 1.62, "asymmetry": 0.0, "Vzz_axis": "along c", "isotope": "105Pd", "quadrupole_coupling_size_MHz": 25.8, "highest_NQR_line_MHz": 7.74}, "Si": {"Vzz_1e21_V_per_m2": -1.54, "asymmetry": 0.0}}}, "structure": {"cell": {"a": 2.818, "c": 6.829}, "sites": [["Rh", "2g", 0, 0, 0.2942], ["Pd", "1c", 0.5, 0.5, 0], ["Si", "1d", 0.5, 0.5, 0.5]], "relaxed_in": "r²SCAN", "starting_structure": "a calculated one from the Alexandria database"}, "ground_state": {"method": "r²SCAN", "program": "our DFT code", "energy_above_hull_meV_per_atom": 79, "magnetic_order": "none"}, "notes_on_the_results": {"notes": ["By Löwdin's projections, Pd's d orbitals hold 9.30 electrons, and dxy + dx²−y² − (dxz + dyz)/2 − dz² is −0.01, with z along the axis of Vzz. These counts move charge from anions to cations, so they compare only between sites with like neighbours, and to about 0.03 electron. A positive imbalance makes Vzz more positive, but uneven p orbitals, which aren't counted, often outweigh it.", "At Rh and Si, a coarser mesh of k-points may change the gradient by up to a quarter, or by 0.04 × 10²¹ V/m² where it is small."]}, "run_times": {"this_property": ["Our DFT code, r²SCAN single point with electric field gradients (4 atoms, 18,502 k-points): 20 s on 16 vCPUs (Intel Xeon).", "Our DFT code, r²SCAN single point with electric field gradients (4 atoms, 7,056 k-points): 34 s on 4 vCPUs (Intel Xeon).", "Our DFT code, r²SCAN single point (4 atoms, 3,888 k-points): 29 s on 4 vCPUs (Intel Xeon).", "Together these used 9.5 vCPU-minutes."]}}